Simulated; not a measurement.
{"formula": "Tl2ZrI8", "space_group": "C2/m", "property": "orbital make-up of the electronic states", "method": {"name": "r²SCAN+rVV10, with Löwdin's projections of the states", "program": "our DFT code", "known_error": "In our tests on 61 crystals, our DFT code and VASP agreed within 0.05 eV on a centre and 1 point on a share nine times in ten, but another choice of orbitals often changes a share by 10 to 60% of itself, and typically moves a centre by 0.1 eV, or by 0.3 for an early metal's d and 0.7 for a metal's p."}, "notes": ["Our DFT code projects the states on free atoms' orbitals, made orthogonal by Löwdin's method, and our own script averages over energy, so counts and shares are approximate.", "A shell's centre is the mean energy of the middle 80% of its filled states, over all its element's atoms, and its marks are the means around their 10% and 90% points. Its count includes its share of the bonds, so a formally empty shell has one too.", "Energies are from the valence-band top, and states are counted down to −17 eV. A shell may have gaps between its marks, so its centre is a mean and needn't be a level. Weight in a distant band can pull a mark far out, and the centre too.", "The shares of the highest filled and the lowest empty state are means over any states that are degenerate with them. Those within 0.3 eV can differ, since a flatter band nearby can outweigh that state.", "The rest of the states lies in shells that aren't named, such as most elements' outer s, or in no orbital, as between the atoms. Most metals' empty p shells aren't projected on, so their neighbours' counts and shares take in part of that weight.", "These states are calculated without spin–orbit coupling, which would split I 5p and Tl 6p.", "The remaining notes are on the crystal's structure and ground state.", "With spin–orbit coupling a gap in r²SCAN+rVV10 is usually too narrow, so it needn't be nearer the real one than the gap without."], "caution": "The crystal's structure or ground state is in some doubt; see the notes after the results.", "values": {"filled_shells": {"Tl 6s": {"electrons_per_atom": 1.8, "centre_eV": -4.5, "lower_mark_eV": -6.0, "upper_mark_eV": -0.8}, "Tl 6p": {"electrons_per_atom": 1.2, "centre_eV": null, "lower_mark_eV": null, "upper_mark_eV": -1.1}, "Zr 4d": {"electrons_per_atom": 2.6, "centre_eV": null, "lower_mark_eV": null, "upper_mark_eV": -1.4}, "I 5p": {"electrons_per_atom": 5.2, "centre_eV": -1.8, "lower_mark_eV": -3.6, "upper_mark_eV": -0.6}}, "shares_within_0.3_eV_of_the_valence_band_top_percent": {"I 5p": 80, "Tl 6s": 15, "Zr 4d": 2, "Tl 6p": 1, "the rest": 1}, "shares_within_0.3_eV_of_the_conduction_band_bottom_percent": {"I 5p": 66, "Tl 6s": 13, "Tl 6p": 9, "Zr 4d": 7, "the rest": 5}, "shares_of_the_highest_filled_state_percent": {"I 5p": 77, "Tl 6s": 21, "Tl 6p": 1, "the rest": 1}, "shares_of_the_lowest_empty_state_percent": {"I 5p": 58, "Zr 4d": 14, "Tl 6s": 11, "Tl 6p": 10, "the rest": 5}}, "structure": {"cell": {"a": 12.596, "b": 10.312, "c": 7.235, "beta": 94.23}, "sites": [["Tl", "4i", 0.3253, 0, 1.0181], ["Zr", "2a", 0, 0, 0], ["I", "4i", 0.1573, 0, 0.312], ["I", "4i", 0.4384, 0, 0.6571], ["I", "8j", 0.1201, 0.19, 0.816]], "relaxed_in": "r²SCAN+rVV10", "starting_structure": "a calculated one from the Alexandria database"}, "ground_state": {"method": "r²SCAN+rVV10", "program": "our DFT code", "energy_above_hull_meV_per_atom": 81, "magnetic_order": "none"}, "notes_on_the_results": {"notes": ["Part of Tl 6p lies far down, among the s bands, which pull its lower mark down to −12.3 eV, and can pull its centre too, which comes out at −4.40 eV, so neither is given as a value.", "Part of Zr 4d lies far down, among the s bands, which pull its lower mark down to −7.7 eV, and can pull its centre too, which comes out at −2.59 eV, so neither is given as a value.", "The remaining notes are on the crystal's structure and ground state.", "At its size, the gap in r²SCAN+rVV10 is typically 20 to 40% too narrow, by our tests, and can be under half the real one."]}, "run_times": {"this_property": ["Our DFT code, r²SCAN+rVV10 single point with density of states (11 atoms, 4×4×4 k-mesh, 392-point k-mesh for the density of states): 58 s on 16 vCPUs (Intel Xeon)."]}}